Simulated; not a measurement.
{"formula": "BaCu2SnS4", "space_group": "P3_121", "property": "point defect", "of": {"defect": "Cu on Sn's site"}, "method": {"name": "r²SCAN supercell at one k-point, searched from several starting structures in PBEsol, corrected for its size, and set against HSE06's band edges", "program": "VASP 6.6.1, with our DFT code for the band edges and the permittivity, and pydefect 0.10.1 for the correction"}, "notes": ["Charges from +3 to −3 were calculated, in a supercell of 72 atoms whose images lie 11.1 Å apart. There, at one mean-value k-point, away from Γ, VASP relaxed 22 defect structures with PBEsol, and then, with r²SCAN, the best at each charge that the defect held. A relaxation stops, often at its first step in the second functional, once it is predicted to gain under 4 meV more in the first or 8 meV in the second, and that gain is counted. One that runs out of steps may have up to 50 meV left. The size correction (after Kumagai and Oba) uses a static permittivity of 11.2 to 11.8 by axis.", "The remaining notes are on the crystal's structure and ground state.", "r²SCAN puts Cu's and Ag's filled d levels too high, so such a compound's gap is typically 0.6 to 1.1 eV too narrow, and can close."], "caution": "Some of these results are doubtful; see the notes after them.", "values": {"host_band_gap_eV": 1.6, "stable_charges": null, "transition_levels": [{"charges": "0/-1", "above_valence_band_eV": null, "below_conduction_band_eV": null}, {"charges": "-1/-2", "above_valence_band_eV": null, "below_conduction_band_eV": null}], "formation_energy_with_fermi_level_at_valence_band_top_eV": {"0": null, "-1": null, "-2": 2.68, "-3": 4.58}, "formation_energy_with_fermi_level_in_mid_gap_eV": null, "growth_for_these_energies": {"favours_the_defect": "most", "chemical_potentials_from_elements_at_0_K_eV": {"Cu": -0.22, "Sn": -1.16}, "in_equilibrium_with": ["solid Ba₂SnS₄ from the Materials Project", "solid Cu₃SnS₄ from Alexandria", "solid BaCu₃S₃ from Alexandria"]}, "opposite_growth": {"chemical_potentials_from_elements_at_0_K_eV": {"Cu": 0.0, "Sn": -0.14}, "in_equilibrium_with": ["solid SnS from the Materials Project", "solid BaSn₂S₃ from the Materials Project"], "adds_to_formation_energy_eV": 0.81}, "unpaired_electrons": {"0": 1, "-1": null, "-2": 1}}, "structure": {"cell": {"a": 6.389, "c": 15.718}, "sites": [["Ba", "3a", 0.4261, 0, "1/3"], ["Cu", "6c", 0.0635, 0.4321, 0.4214], ["Sn", "3b", 0.2945, 0, "5/6"], ["S", "6c", 0.0601, 0.5582, 0.0469], ["S", "6c", 0.1124, 0.7653, 0.502]], "relaxed_in": "r²SCAN", "starting_structure": "a calculated one from the Materials Project"}, "ground_state": {"method": "r²SCAN", "program": "our DFT code", "energy_above_hull_meV_per_atom": 0, "magnetic_order": "none"}, "notes_on_the_results": {"notes": ["Aligned by the mean electrostatic potential, HSE06's valence-band top lies 0.64 eV below r²SCAN's, and its conduction-band bottom 0.19 eV above r²SCAN's, whose gap is 0.77 eV with the supercell's settings. These values leave out spin–orbit coupling, which narrows the ground state's gap by 0.02 eV. Unless it is said below, a deep level stays put while those edges move, so its depth changes by that edge's shift.", "It isn't known whether the defect can turn positive.", "At a charge of −2, with one unpaired electron and 33% of the atoms' spin on one Cu, it has 4 S at 2.30 to 2.35 Å, where Sn had 4 S at 2.43 Å. At a charge of −1, it has 4 S at 2.29 to 2.34 Å, where Sn had 4 S at 2.43 Å. At a charge of 0, with one unpaired electron and 33% of the atoms' spin on one Cu and one S, it has 4 S at 2.27 to 2.33 Å, where Sn had 4 S at 2.43 Å.", "At a charge of +1 it or the atoms near it can rearrange, but the best such structure that was found didn't come out stable: it has 4 S at 2.19 to 2.33 Å, where Sn had 4 S at 2.43 Å, and 2 S atoms have moved 0.9 Å off their sites, and two S have formed a bond of 2.18 Å.", "The following capture's numbers are only for information, and aren't settled, since the energy of one of its two charges isn't. At a charge of −1 the defect can capture a hole from the valence-band top, which frees 0.82 eV. The atoms then move, by 1.5 amu^½ Å in mass-weighted distance, and give 0.08 eV to phonons, so the emission peaks at 0.74 eV. Of that relaxation, 0.04 eV is the correction for the cell's size, mostly for the ions' polarisation beyond it. The motion and its forces are only those within the cell. They relax too little within the cell for the phonons' energy to be told from noise, but by a classical estimate the band is 0.15 eV wide at half its height at 300 K. As it came, that energy is 23 meV, for a Huang–Rhys factor of 3.5, which is only for information. The two states' parabolas cross 1.7 eV up, which is the classical barrier to capture without light. Any error in HSE06's gap passes into these energies. This isn't the light of a transition within Cu's own d or f shells, which wasn't calculated. With so little relaxation the barrier can't be told from noise either. In our tests in GaN, this method's emission peaks were 0.15 to 0.9 eV too low.", "Where Cu has a partly filled d or f shell, its levels are less sure, since r²SCAN misplaces such a shell. The spin isn't settled, since with two unpaired electrons the charge of −1 lies only about 0.01 eV higher than with none. Not every starting structure settled in the search for a distortion that traps a hole at a charge of −1, so a lower state at a charge of 0 may have been missed.", "This method gives each carrier all of its band edge's move from r²SCAN to HSE06, or none of it, though a carrier may really take a part. Carriers that several atoms near the defect share are given none, which may leave the calculated state too low at a charge of +2, +1, 0, −1 and −2. Carriers in a wide orbital are given all of it, which raises the calculated state by 0.6 eV at a charge of +2, and may be too much. So the energy at a charge of +2, +1, 0 or −1 turns on that, and isn't settled. That leaves the list of stable charges, the formation energy in mid-gap and the levels (0/−1) and (−1/−2) unsettled.", "The closed shell at a charge of −3 didn't come out stable, but may be, since in r²SCAN the size correction and the valence-band top's move to HSE06's come to over two thirds of its level's height.", "With the Fermi level less than 0.26 eV below the conduction-band bottom its energy is below zero, so it would form until it had pushed the Fermi level back.", "The size correction reaches 1.5 eV, so the energy at a charge of −3 is less sure. Each charge's spin was chosen at a k-point that splits degenerate levels, and in PBEsol unless another came close there, so a higher one may be the true one. Only the nearest neighbours are listed, so longer bonds may be left out.", "With two or more holes, this defect may have a lower structure than the search found, since the atoms around it can then bond or move in more ways than were tried. So the values that this is likeliest to change aren't given, and the others are for the structures that were found."], "on_the_method": {"known_error": "This sort of defect wasn't checked systematically, but donors' levels deeper than 0.1 eV were 0.4 eV from measured ones on average, and anion vacancies' 0.6 eV; formation energies were 0.5 eV off for Schottky and Frenkel pairs, nearly all in halides, and a like calculation of neutral oxygen vacancies was 0.8 eV off."}}, "run_times": {"this_property": ["Our DFT code, HSE06 single point with band energies (24 atoms, 36 k-points, bands at 1 k-point): 5.0 min on 16 vCPUs (AMD EPYC).", "Our DFT code, r²SCAN single point with band energies (24 atoms, 50 k-points, bands at 4 k-points): 34 s on 4 vCPUs (AMD EPYC).", "Our DFT code, r²SCAN DFPT Γ-point phonons, permittivity and Born charges with their ground state (24 atoms, 72 k-points, further k-points of its own for the field's response): 6.9 min on 16 vCPUs (Intel Xeon 6975P-C).", "pydefect, finite-size charge corrections, 26 runs: 2 to 3 s each on 4 vCPUs (AMD EPYC), summing to 68 s.", "Its runs, timed or not, include those on the perfect crystal, and any on an element, but not those behind its hull of competing phases."]}}